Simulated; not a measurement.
{"reaction": "[Ce(H₂O)₈]³⁺ + NCS⁻ ⇌ [Ce(NCS)(H₂O)₇]²⁺ + H₂O", "what": "Binding of NCS⁻, to give Ce(III) with 1 × thiocyanate, at a net charge of +2", "ligand": {"name": "thiocyanate", "as_a_neutral_molecule": "HNCS", "SMILES_without_its_movable_protons,_and_with_its_donors_numbered": "[S-:1]C#[N:2]"}, "about": "An equilibrium in water at 25 °C and infinite dilution, of the sort that decides what wet etches, cleans and polishes dissolve and keep in solution. A complex here has one central atom, and is given in its lowest form found, with whatever number of bound waters that has. Ions and ligands are crossed to fill series, so many of these species would really precipitate, polymerise or react further, or form too slowly to be seen, and none of that is considered.", "series": ["Binding of NCS⁻, to give M(III) with 1 × thiocyanate, at a net charge of +2", "Binding of L, with a charge of −1, to give Ce(III) with 1 × L, at a net charge of +2", "Binding of NCS⁻, to give Ce(III) with n × thiocyanate, at a net charge of +3 − n"], "method": {"solvent": "There are two models of the water, both inside a continuum. The fuller one gives each solute 12 explicit outer waters, beyond any that are bound to its centre. The other has no outer waters. The continuum has no hydrogen bonds, and hydrates small or highly charged ions too weakly, so without outer waters a reaction that neutralises charge is often too favourable by many powers of ten.", "structures": "The learned potential OrbMol-v2, with a cheap continuum and corrections from DFT, searched the number of bound waters, the donors, the protons' places, the shape and the conformation. The lowest forms were then relaxed in B3LYP-D4 by PySCF, in C-PCM water with SMD's radii, with def2-SVP on H to F, def2-TZVP on heavier atoms (less the main groups' f functions), and diffuse functions on N, chalcogens and halogens. They were ranked by their free energy in ωB97M-V, the main method, less 8 kJ/mol for each bound water, which is our estimate of its gain from outer waters. The lowest was given outer waters, as were any close second and any likely form with one or two more bound waters, which may last only among outer ones. The lowest of those was then taken, by that method and the potential's vibrations, or by DFT's own where those were in doubt. It's used in every method. The model with no outer waters uses the form from which that cluster was begun, which needn't be its own lowest. Except under its clusters, a species is described below as it is with no outer waters.", "outer_waters": "The learned potential searched about 250 arrangements of the outer waters on that form, and B3LYP-D4 relaxed the whole of the likeliest cluster in which the solute keeps its protons and ligands. Its vibrations are from one-sided differences of DFT's forces, less the potential's estimate of their anharmonic error. A solute X has the chemical potential of X(H₂O)₁₂, less that of (H₂O)₁₂ at a twelfth of the liquid's concentration. One minimum so stands for the liquid's many arrangements. Bound waters may come off as it relaxes, which leaves more than 12 outer ones, and those further ones are subtracted at water's own chemical potential. The solute's conformation isn't searched again among the waters, so it may keep an inner hydrogen bond that they would really open. A free ligand, or an ion with only water's ligands, usually has the mean of two or three independent searches. Any CCSD(T) value with outer waters is ωB97M-V's, plus what CCSD(T) changes in the reaction without them, in which each proton is for this counted as H₃O⁺ less H₂O. There is none if a species has another form among the waters.", "free_energies": "All methods share the terms for nuclear motion: a rigid rotor with B3LYP-D4's unscaled harmonic vibrations, from differences of its forces, with Grimme's free-rotor entropy for modes under about 100 cm⁻¹. Small imaginary wavenumbers, which waters' nearly free turns often give, count as real. The terms include the spin's multiplicity and the symmetry number, which for a complex and its clusters is that of its donors on the nearest ideal polyhedron, halved if it's chiral and its ligand isn't. A linear complex has the whole molecule's, if that is larger. Other forms, conformers and orbital degeneracy aren't counted. Solutes are at 1 mol/L, and water is the pure liquid.", "stand_ins": "So it searched again, with a closed-shell element standing in for the centre, for the forms and outer waters of [Ce(H₂O)₈]³⁺, and for the forms and outer waters of [Ce(NCS)(H₂O)₇]²⁺. DFT relaxed both results with the real element, and the second was taken if it was clearly lower or a new form.", "energies": "Final energies are single points by PySCF, in the def2-TZVPD basis with density fitting, in SMD's continuum of water at 25 °C, with SMD18's radii for Br and I and at least 2 Å for each metal. Elements past Kr have def2's scalar-relativistic core potentials, and there is no other relativity, no spin–orbit coupling and no counterpoise correction. The second continuum is C-PCM, with 1.2 times the van der Waals radii (1.32 Å for H, and at least 2.4 Å for metals) and no surface tensions. The values in a vacuum are on the same structures. There most ions with two or more negative charges don't bind their last electrons, which only the basis holds in. Ce has def2-TZVP, with no diffuse functions. Open shells are unrestricted. Several fillings of the centre's open shell were tried where its levels lie close. ", "water": "With outer waters, a water molecule's chemical potential is the step from (H₂O)₁₂ to (H₂O)₁₃, by the means of about 16 searches of each. Without them, it's that of one molecule in the continuum, at 55.34 mol/L.", "properties": "Charges, spins and Wiberg's bond orders are of ωB97M-V's orbitals in SMD, in intrinsic atomic orbitals that are built on the free atoms' Hartree–Fock orbitals. The frontier levels are that calculation's too, where the lowest empty one is often a diffuse state, and the dipole is about the centre of mass.", "tests": "Of 464 species that were searched again with twice the starts, 13 came out over 14 kJ/mol lower with outer waters, which is 2.5 powers of ten in a constant, and 13 as much higher. The largest fall was 25 kJ/mol. Of 925 searches of outer waters on ions that had several, 1 ended over 25 kJ/mol above their middle one, or the lower of two. Such a stray is left out, but wouldn't be noticed in a complex with a ligand, which nearly always has only one. In 189 reactions with no outer waters, ωB97M-V/def2-QZVPPD was 2.9 kJ/mol from the main method on average (4.2% of their free energies' mean size). In 189 reactions with no outer waters, ωB97M-V by Psi4 was 0.9 kJ/mol from the main method on average (1.3% of their free energies' mean size).", "runs": "The runs below include those on rival forms, whose warnings needn't apply to the forms that are used."}, "results": [{"model": "with 12 outer waters", "equation": "[Ce(H₂O)₈]³⁺ + NCS⁻ ⇌ [Ce(NCS)(H₂O)₇]²⁺ + H₂O", "known_error": "Against 553 binding constants that were measured, or follow from measured constants, ωB97M-V's values with 12 outer waters were 2.5 powers of ten off on average (50% of their mean size), with a mean error of +1.8. The other methods' average misses were: PBE0-D3(BJ) 3.3, r²SCAN-D4 2.9, CCSD(T) 2.5 (on 131). Between like-charged cases that differ only in the ion or the ligand, the 2741 changes were off by 67% of their measured mean size, and 92% of the 1754 of a power of ten or more had the right sign. Within one oxidation state, the 2708 changes were off by 67% of their measured mean size, and 92% of the 1736 of a power of ten or more had the right sign. The check of ωB97M-V, whose marks were 2 powers of ten, 50% and 85%, was missed. For the 270 with a ligand that we class, like this one, as binding by one donor, the mean error was +0.3, with a standard deviation of 1.9. For the 51 with this case's charges, the mean error was +0.3, with a standard deviation of 2.1. For the 12 with this ion, the mean error was +1.8, with a standard deviation of 2.0. For the 5 with this ligand, the mean error was +1.3, with a standard deviation of 2.1.", "scatter": "Independent searches of one solute's outer waters scatter by about 6 kJ/mol, which here is a standard deviation of about 1.4 in the value.", "log₁₀ K of binding": {"ωB97M-V": 1.4, "PBE0-D3(BJ)": 2.0, "r²SCAN-D4": 1.5}, "agreement": "The 3 methods agree in sign, and span 0.6, or 43% of ωB97M-V's value. They share the structures and the model of the water, whose errors aren't in that spread."}, {"model": "with no outer waters", "equation": "[Ce(H₂O)₈]³⁺ + NCS⁻ ⇌ [Ce(NCS)(H₂O)₇]²⁺ + H₂O", "known_error": "Against 553 binding constants that were measured, or follow from measured constants, ωB97M-V's values with no outer waters were 9.3 powers of ten off on average (185% of their mean size), with a mean error of +9.3. The other methods' average misses were: PBE0-D3(BJ) 10.0, r²SCAN-D4 10.1, LC-ωPBE-D3(BJ) 10.4, CCSD(T) 9.1 (on 188). Between like-charged cases that differ only in the ion or the ligand, the 2741 changes were off by 121% of their measured mean size, and 93% of the 1754 of a power of ten or more had the right sign. Within one oxidation state, the 2708 changes were off by 120% of their measured mean size, and 93% of the 1736 of a power of ten or more had the right sign. The check of ωB97M-V, whose marks were 2 powers of ten, 50% and 85%, was missed. For the 270 with a ligand that we class, like this one, as binding by one donor, the mean error was +6.9, with a standard deviation of 5.1. For the 51 with this case's charges, the mean error was +10.5, with a standard deviation of 5.4. For the 12 with this ion, the mean error was +8.8, with a standard deviation of 4.4. For the 5 with this ligand, the mean error was +5.2, with a standard deviation of 1.6.", "log₁₀ K of binding": {"ωB97M-V": 3.2, "PBE0-D3(BJ)": 4.2, "r²SCAN-D4": 4.5, "LC-ωPBE-D3(BJ)": 3.6}, "agreement": "The 4 methods agree in sign, and span 1.3, or 41% of ωB97M-V's value. They share the structures and the model of the water, whose errors aren't in that spread.", "in_another_continuum": {"ωB97M-V in C-PCM": 6.3}}], "free_energy's_parts_kJ_per_mol": {"ωB97M-V energy in a vacuum": -1059.0, "ωB97M-V SMD solvation": 1031.9, "B3LYP-D4 nuclear motion, with spin and symmetry": 8.7, "total with no outer waters": -18.4, "ωB97M-V change to the model with outer waters": 10.2, "total with 12 outer waters": -8.2}, "species": [{"species": "[Ce(H₂O)₈]³⁺", "spin": "doublet", "spins_tried": ["doublet"], "ωB97M-V_⟨S²⟩": 0.75, "coordination_number": 8, "shape": "square antiprismatic", "bonds_to_the_centre": [{"donor": "H₂O", "B3LYP-D4_lengths_Å": [2.553, 2.557, 2.558, 2.562, 2.57, 2.571, 2.587, 2.587], "ωB97M-V_bond_orders": [0.32, 0.32, 0.32, 0.32, 0.31, 0.31, 0.3, 0.3]}], "ωB97M-V_charges_e": {"Ce": 1.59, "H₂O, on average": 0.18}, "ωB97M-V_spin_on_the_centre": 1.0, "most_positive_proton": {"on": "O", "ωB97M-V_charge_e": 0.432, "B3LYP-D4_bond_length_Å": 0.971}, "ωB97M-V_levels_eV": {"highest filled": -9.406, "lowest empty": 0.148}, "ωB97M-V_dipole_D": 0.64, "ωB97M-V_SMD_solvation_energy_kJ_per_mol": -1853.2, "B3LYP-D4_zero_point_energy_kJ_per_mol": 493.0, "symmetry_number": 8, "searched": {"relaxations by the learned potential": 528, "constitutions ranked by DFT": 22, "forms that DFT began to relax": 13}, "other_forms": [{"form": "[Ce(H₂O)₉]³⁺", "spin": "doublet", "shape": "tricapped trigonal prismatic", "donors": {"H₂O": 9}, "free_energy_above_it_with_no_outer_waters_kJ_per_mol": {"ωB97M-V": -2.5, "PBE0-D3(BJ)": 3.0, "r²SCAN-D4": -5.6, "LC-ωPBE-D3(BJ)": 4.5}}, {"form": "[Ce(H₂O)₇]³⁺", "spin": "doublet", "shape": "capped octahedral", "donors": {"H₂O": 7}, "free_energy_above_it_with_no_outer_waters_kJ_per_mol": {"ωB97M-V": 10.2, "PBE0-D3(BJ)": 6.1, "r²SCAN-D4": 14.4, "LC-ωPBE-D3(BJ)": 4.2}}], "forms_compared_with_outer_waters": {"about": "Each is from its own search, and as DFT left it. ", "forms": [{"form": "[Ce(H₂O)₈]³⁺", "spin": "doublet", "shape": "square antiprismatic", "donors": {"H₂O": 8}}, {"form": "[Ce(H₂O)₉]³⁺", "spin": "doublet", "shape": "capped square antiprismatic", "donors": {"H₂O": 9}}]}, "its_clusters_with_outer_waters": [{"hydrogen_bonds_given_to_the_outer_waters": 15, "hydrogen_bonds_taken_from_them": 6, "ωB97M-V_charge_on_them_e": 0.63, "B3LYP-D4_bonds_to_the_centre_Å": {"H₂O": [2.527, 2.54, 2.597, 2.598, 2.6, 2.601, 2.615, 2.618]}, "ωB97M-V_chemical_potential_less_that_with_no_outer_waters_kJ_per_mol": -4.1}, {"hydrogen_bonds_given_to_the_outer_waters": 15, "hydrogen_bonds_taken_from_them": 2, "ωB97M-V_charge_on_them_e": 0.85, "B3LYP-D4_bonds_to_the_centre_Å": {"H₂O": [2.527, 2.531, 2.538, 2.554, 2.568, 2.568, 2.625, 2.665]}, "ωB97M-V_chemical_potential_less_that_with_no_outer_waters_kJ_per_mol": -20.2}]}, {"species": "NCS⁻", "spin": "singlet", "ωB97M-V_most_negative_donor's_charge_e": -0.61, "ωB97M-V_levels_eV": {"highest filled": -8.146, "lowest empty": 1.09}, "ωB97M-V_dipole_D": 2.58, "ωB97M-V_SMD_solvation_energy_kJ_per_mol": -224.2, "B3LYP-D4_zero_point_energy_kJ_per_mol": 22.8, "symmetry_number": 1, "searched": {"relaxations by the learned potential": 88, "constitutions ranked by DFT": 1, "forms that DFT began to relax": 1}, "its_clusters_with_outer_waters": [{"hydrogen_bonds_given_to_the_outer_waters": 0, "hydrogen_bonds_taken_from_them": 6, "ωB97M-V_charge_on_them_e": -0.23, "ωB97M-V_chemical_potential_less_that_with_no_outer_waters_kJ_per_mol": -6.0}, {"hydrogen_bonds_given_to_the_outer_waters": 0, "hydrogen_bonds_taken_from_them": 4, "ωB97M-V_charge_on_them_e": -0.2, "ωB97M-V_chemical_potential_less_that_with_no_outer_waters_kJ_per_mol": -6.0}, {"hydrogen_bonds_given_to_the_outer_waters": 0, "hydrogen_bonds_taken_from_them": 4, "ωB97M-V_charge_on_them_e": -0.2, "ωB97M-V_chemical_potential_less_that_with_no_outer_waters_kJ_per_mol": -1.1}]}, {"species": "[Ce(NCS)(H₂O)₇]²⁺", "spin": "doublet", "spins_tried": ["doublet"], "ωB97M-V_⟨S²⟩": 0.75, "coordination_number": 8, "shape": "dodecahedral", "bonds_to_the_centre": [{"donor": "N of NCS", "B3LYP-D4_lengths_Å": [2.502], "ωB97M-V_bond_orders": [0.46]}, {"donor": "H₂O", "B3LYP-D4_lengths_Å": [2.555, 2.575, 2.58, 2.582, 2.583, 2.589, 2.594], "ωB97M-V_bond_orders": [0.32, 0.31, 0.3, 0.31, 0.3, 0.3, 0.29]}], "ωB97M-V_charges_e": {"Ce": 1.51, "NCS": -0.71, "H₂O, on average": 0.17}, "ωB97M-V_spin_on_the_centre": 1.01, "most_positive_proton": {"on": "O", "ωB97M-V_charge_e": 0.432, "B3LYP-D4_bond_length_Å": 0.971}, "ωB97M-V_levels_eV": {"highest filled": -8.712, "lowest empty": 0.198}, "ωB97M-V_dipole_D": 23.07, "ωB97M-V_SMD_solvation_energy_kJ_per_mol": -1014.6, "B3LYP-D4_zero_point_energy_kJ_per_mol": 457.7, "symmetry_number": 1, "searched": {"relaxations by the learned potential": 880, "constitutions ranked by DFT": 67, "forms that DFT began to relax": 25}, "other_forms": [{"form": "[Ce(NCS)(H₂O)₈]²⁺", "spin": "doublet", "shape": "capped square antiprismatic", "donors": {"N of NCS": 1, "H₂O": 8}, "free_energy_above_it_with_no_outer_waters_kJ_per_mol": {"ωB97M-V": 0.2, "PBE0-D3(BJ)": 5.7, "r²SCAN-D4": -1.3, "LC-ωPBE-D3(BJ)": 6.4}}, {"form": "[Ce(NCS)(H₂O)₆]²⁺", "spin": "doublet", "shape": "capped trigonal prismatic", "donors": {"N of NCS": 1, "H₂O": 6}, "free_energy_above_it_with_no_outer_waters_kJ_per_mol": {"ωB97M-V": 11.3, "PBE0-D3(BJ)": 6.5, "r²SCAN-D4": 12.4, "LC-ωPBE-D3(BJ)": 6.4}}], "B3LYP-D4_harmonic_wavenumbers_cm⁻¹": "72i 22 24 37 50 66 72 74 77 81 92 95 100 103 110 115 116 119 127 129 133 136 164 217 219 229 236 243 251 255 257 269 273 278 285 290 304 380 383 395 406 412 415 420 491 492 834 1549 1564 1564 1565 1566 1567 1567 2101 3753 3754 3754 3754 3755 3757 3758 3833 3833 3834 3834 3834 3835 3838", "B3LYP-D4_atoms_Å": "Ce 0.000 0.000 0.000; S 4.692 -2.418 -0.572; C 3.256 -1.672 -0.436; N 2.207 -1.130 -0.336; O -2.503 -0.252 -0.635; O -0.445 -2.437 -0.733; O -1.087 -1.168 2.022; O -1.179 2.225 0.559; O -0.159 0.251 -2.538; O 1.189 0.686 2.195; O 1.589 1.928 -0.651; H -2.818 0.350 -1.328; H -3.138 -0.157 0.094; H -1.265 -2.571 -1.234; H 0.250 -2.880 -1.244; H -1.479 -0.607 2.711; H -1.769 -1.821 1.800; H -0.746 2.809 1.202; H -2.105 2.164 0.845; H -0.410 -0.543 -3.037; H 0.635 0.594 -2.979; H 2.090 1.031 2.087; H 1.260 -0.011 2.868; H 1.378 2.795 -0.268; H 2.538 1.800 -0.490", "forms_compared_with_outer_waters": {"about": "Each is from its own search, and as DFT left it. Their free energies are by ωB97M-V and the learned potential's vibrations, and are unsure by about 10 kJ/mol. ", "forms": [{"form": "[Ce(NCS)(H₂O)₇]²⁺", "spin": "doublet", "shape": "square antiprismatic", "donors": {"N of NCS": 1, "H₂O": 7}, "free_energy_kJ_per_mol": 0}, {"form": "[Ce(NCS)(H₂O)₈]²⁺", "spin": "doublet", "shape": "capped square antiprismatic", "donors": {"N of NCS": 1, "H₂O": 8}, "free_energy_kJ_per_mol": 18}]}, "its_clusters_with_outer_waters": [{"hydrogen_bonds_given_to_the_outer_waters": 14, "hydrogen_bonds_taken_from_them": 9, "ωB97M-V_charge_on_them_e": 0.49, "B3LYP-D4_bonds_to_the_centre_Å": {"N of NCS": [2.601], "H₂O": [2.529, 2.538, 2.602, 2.604, 2.617, 2.623, 2.628]}, "ωB97M-V_chemical_potential_less_that_with_no_outer_waters_kJ_per_mol": -15.4}], "the_first_cluster's_B3LYP-D4_atoms_Å": "Ce 0.000 0.000 0.000; S 4.780 -0.198 -1.507; C 3.310 -0.747 -1.072; N 2.235 -1.110 -0.733; O -2.480 0.266 -0.813; O -0.533 -2.275 -1.178; O -1.440 -1.434 1.625; O -1.071 2.073 1.154; O 0.284 0.701 -2.422; O 1.356 -0.404 2.215; O 1.717 1.821 0.361; H -2.459 0.998 -1.482; H -3.011 0.609 -0.061; H -1.456 -2.536 -0.961; H 0.061 -2.966 -0.787; H -1.852 -0.943 2.379; H -2.173 -1.846 1.118; H -0.677 2.095 2.057; H -2.035 1.916 1.297; H 0.177 -0.080 -3.024; H 1.144 1.136 -2.671; H 2.308 -0.184 2.119; H 1.288 -1.351 2.478; H 1.839 2.612 -0.213; H 2.580 1.593 0.767; O -0.072 1.455 3.634; H 0.544 0.782 3.255; H 0.416 1.919 4.330; O -1.990 2.267 -2.606; H -1.743 3.006 -2.008; H -1.142 1.781 -2.716; O 0.585 -3.012 2.536; H -0.280 -2.598 2.297; H 0.436 -3.514 3.351; O -0.931 4.064 -0.728; H -0.978 3.441 0.039; H -1.347 4.886 -0.429; O -0.057 -1.618 -3.785; H -0.289 -2.010 -2.909; H -0.868 -1.668 -4.313; O 1.729 3.994 -1.313; H 0.765 4.152 -1.150; H 2.186 4.810 -1.061; O -2.433 0.089 3.648; H -1.618 0.617 3.835; H -2.722 -0.289 4.492; O -3.144 -2.360 -0.354; H -3.238 -1.461 -0.736; H -3.959 -2.844 -0.554; O 2.567 2.002 -3.045; H 2.385 2.780 -2.471; H 3.315 1.539 -2.626; O -3.659 1.254 1.507; H -3.433 0.837 2.371; H -4.392 1.865 1.671; O 3.873 0.712 1.698; H 4.405 1.188 2.355; H 4.500 0.426 1.009; O 1.404 -3.797 -0.001; H 1.161 -3.661 0.943; H 1.939 -3.007 -0.217"}], "run_times": ["a search by a learned potential (OrbMol-v2, with a cheap continuum), with single points by B3LYP-D4 in C-PCM water in PySCF, 4 runs (3 to 31 atoms): 18 to 640 s each on 8 vCPUs (AMD EPYC, Intel Xeon).", "relaxation of the likeliest forms by B3LYP-D4 in C-PCM water, in PySCF, 8 runs (22 to 31 atoms): 551 to 2,981 s each on 16 vCPUs (AMD EPYC, Intel Xeon).", "a search by a learned potential (OrbMol-v2, with a cheap continuum), with single points and forces by B3LYP-D4 in C-PCM water in PySCF, 3 runs (28 to 31 atoms): 680 to 2,358 s each on 8 vCPUs (AMD EPYC, Intel Xeon).", "a search by a learned potential (OrbMol-v2, with a cheap continuum and a closed-shell stand-in for the centre), with single points by B3LYP-D4 in C-PCM water in PySCF, 2 runs (28 atoms): 506 to 948 s each on 8 vCPUs (AMD EPYC, Intel Xeon).", "a search by a learned potential (OrbMol-v2, with a cheap continuum and a closed-shell stand-in for the centre), with single points and forces by B3LYP-D4 in C-PCM water in PySCF, 2 runs (28 atoms): 740 to 2,817 s each on 8 vCPUs (AMD EPYC).", "relaxation of the likeliest forms by B3LYP-D4 in C-PCM water, in PySCF (19 atoms): 372 s on 8 vCPUs (AMD EPYC).", "relaxation of the likeliest forms by B3LYP-D4 in C-PCM water, in PySCF, 2 runs (3 atoms): 17 to 25 s each on 4 vCPUs (AMD EPYC).", "vibrations by B3LYP-D4 in C-PCM water, in PySCF, 2 runs (3 atoms): 5 to 11 s each on 4 vCPUs (AMD EPYC).", "def2-TZVPD single points in PySCF, in four functionals in SMD water, and in ωB97M-V also in C-PCM and a vacuum, 9 runs (3 to 25 atoms): 11 to 1,954 s each on 4 vCPUs (AMD EPYC, Intel Xeon).", "def2-TZVPD single points in PySCF, in four functionals in SMD water, and in ωB97M-V also in C-PCM and a vacuum, 9 runs (25 to 28 atoms): 748 to 1,946 s each on 8 vCPUs (AMD EPYC, Intel Xeon).", "vibrations by B3LYP-D4 in C-PCM water, in PySCF, 4 runs (25 to 28 atoms): 1,016 to 1,298 s each on 32 vCPUs (AMD EPYC, Intel Xeon).", "vibrations by B3LYP-D4 in C-PCM water, in PySCF, 3 runs (22 to 25 atoms): 736 to 1,107 s each on 16 vCPUs (AMD EPYC).", "a search of outer waters by a learned potential (OrbMol-v2, with a cheap continuum), 9 runs (39 to 64 atoms): 402 to 1,956 s each on 32 vCPUs (AMD EPYC, Intel Xeon).", "relaxation with outer waters by B3LYP-D4 in C-PCM water, in PySCF, 12 runs (61 to 64 atoms): 1,302 to 3,694 s each on 32 vCPUs (AMD EPYC, Intel Xeon).", "a search of outer waters by a learned potential (OrbMol-v2, with a cheap continuum), with a closed-shell stand-in for the centre, 6 runs (61 to 64 atoms): 1,698 to 2,475 s each on 32 vCPUs (AMD EPYC).", "def2-TZVPD single points in PySCF, in three functionals in SMD water, 6 runs (61 to 64 atoms): 1,321 to 1,954 s each on 32 vCPUs (AMD EPYC, Intel Xeon).", "vibrations with outer waters by B3LYP-D4 in C-PCM water, in PySCF, 19 runs (39 to 61 atoms): 837 to 3,824 s each on 32 vCPUs (AMD EPYC, Intel Xeon).", "relaxation with outer waters by B3LYP-D4 in C-PCM water, in PySCF, 3 runs (39 atoms): 302 to 539 s each on 16 vCPUs (AMD EPYC).", "def2-TZVPD single points in PySCF, in three functionals in SMD water, 3 runs (39 atoms): 801 to 912 s each on 8 vCPUs (AMD EPYC)."]}